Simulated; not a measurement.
{"material": "A free film of tetragonal (P4₂/nmc) Hf0.5Zr0.5O2 with (110) faces, 4 layers of cations thick, at its crystal's own lattice, bare", "series": ["A free film of tetragonal (P4₂/nmc) Hf0.5Zr0.5O2 with (110) faces, at its crystal's own lattice, bare. What changes is the thickness.", "A free film of a compound in the phase tetragonal (P4₂/nmc) with (110) faces, 4 layers of cations thick, at its crystal's own lattice, bare. What changes is the compound.", "A free film of Hf0.5Zr0.5O2 with faces that come from the fluorite cube's {100}, 4 layers of cations thick, at its crystal's own lattice, bare. What changes is the phase and its face.", "A free film of tetragonal (P4₂/nmc) Hf0.5Zr0.5O2 with (110) faces, 4 layers of cations thick, bare. What changes is the strain.", "A free film of tetragonal (P4₂/nmc) Hf0.5Zr0.5O2 with (110) faces, 4 layers of cations thick, at its crystal's own lattice, with both faces ended alike. What changes is the ending."], "method": "Plane-wave PAW DFT in VASP 6.6.1, with static nuclei and a 600 eV cutoff, on a neutral periodic film of Hf4Zr4O16 with 14 Å of vacuum and a dipole correction. It was cut from the crystal's r²SCAN+rVV10 structure (indexed on a cell of 3.580, 3.580 and 5.181 Å at 90.0°, 90.0° and 90.0°), with a face of 5.062 × 5.181 Å at 90.0°. Hf and Zr fill alternate planes, which cross the film. Energies are on a 2×2 k-mesh that is shifted off Γ. Levels are on a 2×2 one with Γ, which can miss a band's edge, and so are HSE06's energies, as differences from r²SCAN+rVV10's. One-shot HSE06 is HSE06's energy and levels on r²SCAN+rVV10's orbitals, without self-consistency. There is no vibrational energy, substrate or electrode. The learned potential PET-MAD, with an electrostatic term of ours, relaxed 151 arrangements of a face on 1 cut between the layers of cations, with the inside held, and then 48 whole films. It also relaxed 13 starts made from the forms that like films take at another thickness or strain, in a smaller cell or in a like compound, or from its own with Hf and Zr exchanged. With steps from PET-MAD, r²SCAN+rVV10 relaxed 3 structures, and this is the lowest that keeps the phase. The others ended -1.10 and -2.53 eV from it. No larger cell was searched, and no other phase unless this film or a like one fell into it. It was held to the symmetry that it was cut with. The other functionals' values are single points on that structure and on its crystal's. By our own marks, a film keeps its phase if at most a twentieth of its middle layers' bonds break, as few are new, and as vectors they lie within 0.3 Å of the crystal's on average, and keep 40% of the differences between their lengths. A bond that moves by over 1.2 Å counts as broken.", "known_errors": ["r²SCAN+rVV10's bare surface energies, as means over Wulff shapes, against 17 measured on oxides, nearly all by calorimetry on powders: 28% off on average (our mark is 25%), and 7 are too large in size; the changes between them are 79% off (mark 50%), and 37 of 49 go the right way. This missed our marks. The measurements disagree too: monoclinic ZrO2 has 3.45 J/m² by its heat of solution (Radha et al., 2009), and 1.93 by that of adsorbing water (Drazin and Castro, 2015).", "r²SCAN+rVV10's shifts of the outer atoms, against 18 from diffraction on TiO2, Al2O3, MgO and ZnO: 64% off on average (our mark is 40%), and 12 are too large in size; 16 of 18 have the right sign. This missed our marks.", "The crystals' ionisation energies in HSE06, one-shot or self-consistent, against 9 from photoemission on oxides and GaN: 7% off on average (our mark is 10%), and 3 are too large in size; the changes between them are 71% off (mark 50%), and 24 of 27 go the right way. This missed our marks.", "A search with twice the effort, from another seed, found a lower form, by over 0.02 J/m², in 0 of 40 bare films that keep their phase. The largest gain was 0.00 J/m², or 0% of their mean surface energy.", "The records give the forms so found, but a film with no such start may have missed as much.", "In PBEsol, Quantum ESPRESSO's energies for each area differ from VASP's by 1.1% on average, in 82 of our bare films.", "On average over the 306 of our bare Hf0.5Zr0.5O2 films that had both, one-shot HSE06 differs from self-consistent HSE06 by 0.2% in the energy for each area, +0.05 eV (+0.6%) in the ionisation energy and +0.13 eV (+2.4%) in the gap."], "thickness_at_the_crystal's_density_nm": 1.01, "r²SCAN+rVV10_phase": "Of the 48 bonds that its middle has as cut, it has broken 0, and it has made 0 new. As vectors they lie 0.24 Å from the crystal's, and have 106% of the differences between their lengths. The coordination there is 6.2. So it keeps its phase, but only while its symmetry is held. Without its symmetry, the lowest film that was found lies 2.53 eV a cell (317 meV per cation) lower in r²SCAN+rVV10, at the same lattice. Of the 48 bonds that that one's middle has as cut, it has broken 6, and it has made 0 new. As vectors they lie 0.68 Å from the crystal's, and have 1% of the differences between their lengths. The coordination there is 6.1. So it has left its phase, as it was cut. Of the compound's crystals that we calculated, each turned and strained to fit, the nearest to its middle is monoclinic (P2₁/c), with the atoms a root-mean-square 0.23 Å off, and the next is non-polar orthorhombic (Pbcn), at 0.30 Å. That is no close fit.", "energies": {"about": "The film's energy over that of its crystal, for the area of its two faces, so it's their mean.", "surface_energy_J_per_m2": {"r²SCAN+rVV10": 2.405, "r²SCAN": 2.136, "PBEsol": 2.066, "LDA": 2.389, "one-shot HSE06": 2.027, "HSE06": 2.024, "spread_as_percent_of_the_main_value": 16}, "the_compound's_usual_phase": "monoclinic (P2₁/c)", "the_film's_energy_over_that_phase's_crystal_meV_per_cation": {"r²SCAN+rVV10": 1079.2, "r²SCAN": 988.1, "PBEsol": 952.2, "LDA": 1062.5, "one-shot HSE06": 955.6, "HSE06": 953.1}, "its_own_crystal's_part_of_that_meV_per_cation": {"r²SCAN+rVV10": 94.9, "r²SCAN": 114.1, "PBEsol": 106.6, "LDA": 84.7, "one-shot HSE06": 125.9, "HSE06": 124.8}}, "r²SCAN+rVV10_stress": {"about": "The film's stress beyond its crystal's, as the mean of its two faces. It's positive where a face would shrink, and x is along the cell's first axis.", "surface_stress_N_per_m": {"xx": 4.18, "yy": 4.21, "xy": 0.02}}, "levels_eV": {"the_top's_vacuum_over_the_bottom's": {"r²SCAN+rVV10": 0.0, "r²SCAN": 0.0, "PBEsol": 0.0, "LDA": 0.0, "HSE06": 0.0}, "about_the_edges": "Against the vacuum beside each face. The film's own edges are its last filled and first empty levels, wherever in the film they lie. The crystal's edges are those of the bulk, placed by the mean potential at the middle layers' cations, so they leave out surface states and confinement.", "the_film's_own_edges": {"r²SCAN+rVV10": {"top": {"ionisation_energy": 7.39, "electron_affinity": 3.88}, "bottom": {"ionisation_energy": 7.39, "electron_affinity": 3.88}, "gap": 3.51}, "one-shot HSE06": {"top": {"ionisation_energy": 8.16, "electron_affinity": 3.42}, "bottom": {"ionisation_energy": 8.16, "electron_affinity": 3.42}, "gap": 4.74}, "HSE06": {"top": {"ionisation_energy": 8.12, "electron_affinity": 3.52}, "bottom": {"ionisation_energy": 8.12, "electron_affinity": 3.52}, "gap": 4.6}}, "the_crystal's_edges": {"r²SCAN+rVV10": {"top": {"ionisation_energy": 8.32, "electron_affinity": 3.51}, "bottom": {"ionisation_energy": 8.32, "electron_affinity": 3.51}, "gap": 4.81}, "one-shot HSE06": {"top": {"ionisation_energy": 9.03, "electron_affinity": 2.99}, "bottom": {"ionisation_energy": 9.03, "electron_affinity": 2.99}, "gap": 6.03}, "HSE06": {"top": {"ionisation_energy": 9.05, "electron_affinity": 3.11}, "bottom": {"ionisation_energy": 9.05, "electron_affinity": 3.11}, "gap": 5.94}}}, "r²SCAN+rVV10_structure": {"about": "Coordinations are Hoppe's effective ones, with their weighted bond lengths. An anion's charge is Bader's, with its hydrogens'. A face's anions are those down to 1.2 Å under its outer layer of cations.", "space_group_within_0.05_A": "P222_1", "its_cut_leaves_two_like_faces": true, "the_crystal": {"coordination": 6.7, "bond_A": 2.15, "bader_charge_e": 2.68, "anions": ["8 O on 4 cations at 2.22 Å, -1.34 e"]}, "layers_of_cations_from_the_top": {"coordination": [5.0, 6.2, 6.2, 5.0], "bond_A": [2.078, 2.141, 2.141, 2.078], "bader_charge_e": [2.6, 2.66, 2.66, 2.6]}, "spacings_between_them_A": [2.608, 2.567, 2.608], "their_changes_from_the_crystal's_percent": [3.0, 1.4, 3.0], "each_face's_anions_and_any_foreign_ones_inside": {"top": ["2 O on 2 cations at 2.05 Å, -1.27 e", "2 O on 3 cations at 2.13 Å, -1.34 e"], "bottom": ["2 O on 2 cations at 2.05 Å, -1.27 e", "2 O on 3 cations at 2.13 Å, -1.34 e"]}, "cell_A": [[5.062, 0.0, 0.0], [0.0, 5.181, 0.0], [0.0, 0.0, 23.7]], "fractional_positions": {"O": "0.7502 0.7433 0.7042; 0.2498 0.2567 0.7042; 0.2583 0.7894 0.6223; 0.7417 0.2106 0.6223; 0.2665 0.3059 0.5973; 0.7335 0.6941 0.5973; 0.7500 0.2978 0.5000; 0.7500 0.8202 0.5000; 0.2500 0.1798 0.5000; 0.2500 0.7022 0.5000; 0.2335 0.3059 0.4027; 0.7665 0.6941 0.4027; 0.2417 0.7894 0.3777; 0.7583 0.2106 0.3777; 0.2502 0.2567 0.2958; 0.7498 0.7433 0.2958", "Zr": "0.0000 0.0000 0.6688; 0.5000 0.0000 0.5578; 0.0000 0.0000 0.4422; 0.5000 0.0000 0.3312", "Hf": "0.5000 0.5000 0.6596; 0.0000 0.5000 0.5506; 0.5000 0.5000 0.4494; 0.0000 0.5000 0.3404"}}, "run_times": ["a crystal's r²SCAN+rVV10 relaxation in VASP, with steps from PET-MAD, 5 runs (12 to 24 atoms): 246 to 776 s each on 16 vCPUs (AMD EPYC, Intel Xeon).", "a search of the faces with the learned potential PET-MAD, 2 runs (24 atoms): 221 to 360 s each on 16 vCPUs (Intel Xeon).", "a film's r²SCAN+rVV10 relaxation in VASP, with steps from PET-MAD, 3 runs (24 atoms): 256 to 1,556 s each on 16 vCPUs (AMD EPYC, Intel Xeon).", "relaxations with the learned potential PET-MAD, 2 runs (24 atoms): 56 to 73 s each on 8 vCPUs (AMD EPYC).", "a film's single points in VASP, in r²SCAN+rVV10, r²SCAN, PBEsol and the LDA, with Bader's charges by critic2 (24 atoms): 383 s on 16 vCPUs (AMD EPYC).", "a film's one-shot HSE06 single point in VASP, after one in r²SCAN+rVV10 (24 atoms): 161 s on 16 vCPUs (AMD EPYC).", "a film's HSE06 single point in VASP, after one in r²SCAN+rVV10 (24 atoms): 1,593 s on 16 vCPUs (AMD EPYC).", "a crystal's single points in VASP, in r²SCAN+rVV10, r²SCAN, PBEsol and the LDA, with Bader's charges by critic2 (12 atoms): 136 s on 8 vCPUs (Intel Xeon).", "a crystal's one-shot HSE06 single point in VASP, after one in r²SCAN+rVV10, 3 runs (12 atoms): 97 to 210 s each on 8 vCPUs (AMD EPYC).", "a crystal's HSE06 single point in VASP, after one in r²SCAN+rVV10 (12 atoms): 750 s on 16 vCPUs (AMD EPYC).", "a crystal's single points in VASP, in r²SCAN+rVV10, r²SCAN, PBEsol and the LDA, with Bader's charges by critic2, 2 runs (12 atoms): 192 to 322 s each on 16 vCPUs (AMD EPYC).", "a crystal's HSE06 single point in VASP, after one in r²SCAN+rVV10, 2 runs (12 atoms): 929 to 1,123 s each on 32 vCPUs (AMD EPYC)."]}